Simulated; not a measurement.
{"step": "a step that breaks Hf3–H226, Hf14–O50, Hf24–H227, Hf36–O88, Hf36–O179 and Hf40–H227 and forms Hf2–O105, Hf3–H227, Hf14–O171, Hf20–O50, Hf24–O195, Hf36–O162, Hf36–H226, Hf36–H227 and O44–Si136, which the search gave in place of the O vacancy + H₂ → 2 H on its cations", "site": "a vacancy of O", "place": "2.0 Å into the amorphous HfO₂ from interface 1, amorphous HfO₂ under amorphous SiO₂", "stack": "amorphous HfO₂ on amorphous SiO₂", "model": "The clean cell has 225 atoms and is 11.0 × 11.0 Å in the plane. It repeats 12 Å of amorphous HfO₂ and 12 Å of amorphous SiO₂, with no vacuum. The periodic stack has 12 Å of amorphous HfO₂ and 12 Å of amorphous SiO₂, with two abrupt interfaces and no hydrogen. Both glasses were melted and quenched together, with walls to keep their cations from mixing, on the learned potential NEP89, and then annealed on the learned potential PET-MAD, while a restraint kept the layers from polarising along the normal. This one was chosen from 12 that r²SCAN relaxed, by their energies, gaps, built-in fields and odd coordinations. r²SCAN aged it by keeping whichever of 441 local disturbances lowered it, and relaxed its atoms and its period at a fixed area. It is one model of many possible local structures.", "method": "Plane-wave PAW DFT in our DFT code, with waves that fade out about a cutoff of 510 eV and end at 561, the one k-point (¼, ¼, ¼) and 0.01 eV of Gaussian smearing. A model of springs sketched routes for this step, with its possible partners and the sides from which they meet. PET-MAD and another learned potential followed those, and proposed 2 routes. The meta-GGA r²SCAN took a single point at each one's top, and relaxed the ends of each, with all atoms free in a fixed lattice. It ran a climbing-image nudged elastic band of five inner images on 1 of them. The screened hybrid HSE06 then relaxed that route's ends and band again. The values in the double range-separated hybrid HISS are single points on HSE06's structures. The values in r²SCAN+rVV10 and the GGA RPBE are single points on r²SCAN's structures. The periodic images of each stage's fitted dipole are removed by this study's own model of layered dielectrics. Every functional's start, top and end were solved with a search for lower electronic states. This is one step at one site of one model, and another mechanism can be lower. The energies have no vibrations, tunnelling or temperature.", "known_errors": "Against 10 measured activation energies of H₂'s reaction with dangling bonds and of the H's loss, with zero-point terms, HSE06 was 0.35 eV off on average (16% of their size). That missed our marks, but beat predicting no change between like cases. The others' mean misses were: HISS 0.36 eV (17%), r²SCAN 0.39 eV (18%). At the Si and Ge of a channel, its barriers counted from H₂ in the gas were on average 0.33 eV too low (21%), and its energies to free an H atom 0.48 eV too high (18%). Some of the measured barriers count from H₂ dissolved in the oxide, which could move that first error by 0.1 eV (6%) either way. Those are all in Si, SiGe, SiC or SiO₂, and no other material's, passivant's or step's energy was checked. In 162 cases drawn at random, a wider search from another seed found a top over 0.1 eV lower in r²SCAN for 11, by up to 1.05 eV (65% of its barrier). In 124 cases, VASP's r²SCAN barrier on the same structures differed by 0.01 eV on average (0.9%). A site alone was relaxed once from the clean stack's structure, with no search for lower forms. ", "notes": ["The path was begun for the named step, so a more direct one between these ends can be much lower.", "In HSE06 and r²SCAN the step between the relaxed ends differs from its name, as H226–H227 is parted at both ends and O44–Si136 also forms.", "In HSE06 and r²SCAN an atom over 5 Å away moves by over 0.4 Å between the ends, so the energies may include a change in the stack itself.", "In r²SCAN the start reacted as it relaxed, so it was relaxed again with Hf36–H227, Hf25–H226 and Hf3–H226 held apart, at about a learned potential's distance. It is no minimum, and energies that count from it depend on that distance.", "In r²SCAN the program warned that the band's barrier is doubtful.", "In r²SCAN no point of the path is higher than its start, which stands for the top.", "The two paths differ in whether Hf3–H226, Hf9–O100, Hf2–O105, Hf9–O204, Hf11–O69 and Hf25–H226 change, so some of the functionals' spread may come from that.", "HSE06's start relaxed to another structure than r²SCAN's, with an atom over 0.7 Å away, so their reaction energies and the barriers from there can't be compared."], "conventions": "The reaction energy is the end's less the start's. Each is this route's own local minimum, with the reactants or the products side by side, and their lowest form can lie well under it. Atoms keep their numbers in the clean stack, but for added ones and the site's own H, which follow those, and z runs across the layers. Each near atom is given in one periodic image, so a bond may cross the cell's edge. An IAO charge is an atom's charge in our DFT code's intrinsic atomic orbitals.", "bonds_in_HSE06": {"broken": ["Hf3–H226", "Hf14–O50", "Hf24–H227", "Hf36–O88", "Hf36–O179", "Hf40–H227"], "formed": ["Hf2–O105", "Hf3–H227", "Hf14–O171", "Hf20–O50", "Hf24–O195", "Hf36–O162", "Hf36–H226", "Hf36–H227", "O44–Si136"]}, "barrier_eV": {"HSE06": 0.29, "HISS": 0.27, "r²SCAN": 0.0, "r²SCAN+rVV10": 0.0, "RPBE": 0.0}, "reverse_barrier_eV": {"HSE06": 0.63, "HISS": 0.53, "r²SCAN": 1.16, "r²SCAN+rVV10": 1.15, "RPBE": 1.33}, "reaction_energy_eV": {"HSE06": -0.34, "HISS": -0.26, "r²SCAN": -1.16, "r²SCAN+rVV10": -1.15, "RPBE": -1.33}, "eV over the neutral site alone and H₂ in the gas": {"start": {"HSE06": -0.53, "HISS": -0.65, "r²SCAN": 0.17, "r²SCAN+rVV10": 0.08, "RPBE": 0.62}, "top": {"HSE06": -0.24, "HISS": -0.39, "r²SCAN": 0.17, "r²SCAN+rVV10": 0.08, "RPBE": 0.62}, "end": {"HSE06": -0.87, "HISS": -0.92, "r²SCAN": -0.99, "r²SCAN+rVV10": -1.07, "RPBE": -0.71}}, "agreement_of_the_functionals": "The hybrids' path and the others' join different structures, so their values can't be compared.", "paths": {"HSE06": {"distance_along_it_angstrom": [0.0, 2.19, 3.85, 5.41, 7.08, 8.67, 10.22], "uncorrected_energy_eV": [0.0, 0.29, -0.26, -0.26, -0.17, -0.15, -0.33], "lengths_angstrom": {"Hf2–O105": [2.9, 2.92, 2.94, 2.97, 3.0, 2.92, 2.27], "Hf3–H226": [2.18, 2.03, 2.0, 2.0, 2.02, 2.08, 2.5], "Hf3–H227": [4.46, 2.96, 3.02, 2.98, 2.15, 1.96, 1.91], "Hf14–O50": [2.21, 2.22, 2.22, 2.22, 2.31, 2.98, 3.01], "Hf14–O171": [3.19, 3.19, 3.2, 3.19, 3.11, 2.78, 2.82], "Hf20–O50": [3.08, 3.0, 2.97, 2.96, 2.94, 2.29, 2.28], "Hf24–O195": [2.98, 2.77, 2.36, 2.35, 2.36, 2.41, 2.31], "Hf24–H227": [2.01, 2.49, 3.46, 3.46, 3.44, 3.16, 2.92], "Hf36–O88": [2.42, 2.51, 2.63, 2.58, 2.79, 3.14, 3.46], "Hf36–O162": [3.25, 3.49, 3.26, 3.33, 3.23, 2.51, 2.28], "Hf36–O179": [2.14, 2.16, 2.29, 2.28, 2.26, 3.02, 3.67], "Hf36–H226": [3.47, 3.73, 3.63, 3.64, 3.47, 3.05, 2.19], "Hf36–H227": [3.92, 2.75, 1.97, 1.98, 2.0, 1.83, 1.82], "Hf40–H227": [1.94, 1.93, 2.04, 2.06, 3.15, 3.37, 3.67], "O44–Si136": [2.75, 2.75, 2.94, 2.77, 2.45, 2.01, 1.96], "H226–H227": [2.99, 1.96, 1.9, 1.9, 2.01, 1.97, 2.0]}}, "r²SCAN": {"distance_along_it_angstrom": [0.0, 1.26, 3.18, 5.23, 7.03, 8.79, 10.74], "uncorrected_energy_eV": [0.0, -0.77, -0.67, -1.09, -0.98, -0.98, -1.15], "lengths_angstrom": {"Hf3–H226": [2.49, 2.15, 2.0, 1.98, 1.99, 2.03, 2.42], "Hf3–H227": [3.86, 3.99, 2.88, 3.07, 2.36, 2.07, 1.9], "Hf9–O100": [2.42, 2.62, 2.46, 2.44, 2.45, 2.64, 2.93], "Hf9–O204": [3.13, 3.0, 3.08, 3.06, 3.07, 2.94, 2.67], "Hf11–O69": [3.25, 3.1, 3.18, 3.13, 3.14, 2.77, 2.67], "Hf14–O50": [2.19, 2.21, 2.24, 2.22, 2.27, 3.04, 3.01], "Hf14–O171": [3.24, 3.2, 3.2, 3.21, 3.14, 2.73, 2.83], "Hf20–O50": [3.14, 3.05, 2.97, 2.94, 2.97, 2.28, 2.27], "Hf24–O195": [2.98, 2.98, 2.63, 2.33, 2.35, 2.37, 2.3], "Hf24–H227": [2.07, 1.96, 2.87, 3.55, 3.4, 3.46, 2.94], "Hf25–H226": [2.56, 2.14, 2.0, 2.04, 2.04, 2.01, 2.06], "Hf36–O88": [2.66, 2.42, 2.58, 2.56, 2.69, 2.78, 3.44], "Hf36–O162": [3.53, 3.49, 3.38, 3.25, 3.31, 3.19, 2.29], "Hf36–O179": [2.23, 2.14, 2.22, 2.3, 2.26, 2.3, 3.66], "Hf36–H226": [2.91, 3.53, 3.68, 3.64, 3.58, 3.41, 2.23], "Hf36–H227": [2.82, 3.45, 2.39, 1.96, 1.99, 1.97, 1.81], "Hf40–H226": [1.99, 2.21, 2.25, 2.35, 2.25, 2.23, 2.22], "Hf40–H227": [1.97, 1.9, 1.98, 2.03, 2.79, 3.24, 3.68], "O44–Si136": [2.76, 2.78, 2.76, 2.95, 2.58, 2.1, 1.95], "H226–H227": [1.94, 2.56, 1.92, 1.89, 1.98, 2.01, 1.99]}}}, "hydrogen's_vibrations_in_r²SCAN": {"moving_atoms_with_all_others_held": ["H226", "H227"], "harmonic_modes_per_cm": {"start": [291, 696, 883, 1255, 1367, 1498], "top": [291, 696, 883, 1255, 1367, 1498], "end": [788, 858, 992, 1238, 1294, 2090], "H₂ in the gas": [4437]}, "zero_point_energy_to_add_eV": {"barrier": {"H": 0.0, "D": 0.0}, "top_over_H₂_in_the_gas": {"H": 0.1, "D": 0.07}, "reverse_barrier": {"H": -0.079, "D": -0.056}, "reaction_energy": {"H": 0.079, "D": 0.056}}}, "rates": {"about": "Estimates as (kT/h) exp(−barrier/kT), with any zero-point term above, and with no entropy or tunnelling. They are for atoms that already lie as at that end, so the supply of a reactant isn't in them. A barrier under 0.15 eV has none, nor has a path with no top between its ends, or an end that is held or that lies over a dip. The isotope ratio is from the harmonic partition functions of the modes above. An error of 0.1 eV is a factor of 18 at 125 °C, and of 6 at 400 °C.", "forward at 125 °C": {"log10_per_second": {"HSE06": 9.2, "HISS": 9.5}}, "forward at 400 °C": {"log10_per_second": {"HSE06": 11.0, "HISS": 11.1}}, "reverse at 125 °C": {"log10_per_second": {"HSE06": 5.9, "HISS": 7.2}}, "reverse at 400 °C": {"log10_per_second": {"HSE06": 9.0, "HISS": 9.8}}}, "electrons_in_HSE06": {"gap of amorphous HfO₂, eV": 5.55, "start": {"iao_charges": {"H226": -0.34, "H227": -0.26, "Hf36": 1.59, "Hf25": 1.43, "Hf3": 1.51, "Hf40": 1.54}, "localised orbitals over the valence edge of amorphous HfO₂": [{"eV": 0.68, "spin": "both", "filling": 1.0, "largest_shares": {"H227": 0.42, "O162": 0.19, "O222": 0.09}}]}, "top": {"iao_charges": {"H226": -0.28, "H227": -0.3, "Hf36": 1.59, "Hf25": 1.41, "Hf3": 1.49, "Hf40": 1.52}, "localised orbitals over the valence edge of amorphous HfO₂": [{"eV": 1.12, "spin": "both", "filling": 1.0, "largest_shares": {"H227": 0.4, "H226": 0.12, "O162": 0.09, "Hf40": 0.06}}, {"eV": 5.75, "spin": "both", "filling": 0.0, "largest_shares": {"Hf40": 0.07, "Hf3": 0.05, "Hf34": 0.03, "Hf36": 0.03}}]}, "end": {"iao_charges": {"H226": -0.29, "H227": -0.24, "Hf36": 1.4, "Hf25": 1.43, "Hf3": 1.43, "Hf40": 1.64}, "localised orbitals over the valence edge of amorphous HfO₂": [{"eV": 0.39, "spin": "both", "filling": 1.0, "largest_shares": {"H227": 0.26, "O80": 0.13, "H226": 0.1, "O210": 0.08}}, {"eV": 5.62, "spin": "both", "filling": 0.0, "largest_shares": {"Hf40": 0.15, "H226": 0.09, "Hf36": 0.08, "Hf25": 0.06}}]}}, "ends_in_HSE06": {"start": [{"atom": "H226", "bonds_angstrom": {"Hf25": 2.137, "Hf3": 2.184, "Hf40": 2.258}, "bond_angles_degrees": [98.2, 111.8, 140.0]}, {"atom": "H227", "bonds_angstrom": {"Hf40": 1.939, "Hf24": 2.012}, "bond_angles_degrees": [116.0]}, {"atom": "Hf36", "bonds_angstrom": {"O210": 1.922, "O44": 1.957, "O177": 2.093, "O179": 2.136, "O207": 2.155, "O88": 2.418}}, {"atom": "Hf25", "bonds_angstrom": {"O78": 1.991, "O64": 2.062, "O177": 2.083, "H226": 2.137, "O100": 2.19, "O198": 2.215, "O220": 2.239}}, {"atom": "Hf3", "bonds_angstrom": {"O78": 1.996, "O120": 2.011, "O80": 2.029, "O79": 2.063, "H226": 2.184, "O109": 2.234}}, {"atom": "Hf40", "bonds_angstrom": {"H227": 1.939, "O46": 1.981, "O50": 2.056, "O222": 2.085, "H226": 2.258, "O198": 2.285, "O207": 2.511}}], "end": [{"atom": "H226", "bonds_angstrom": {"Hf25": 2.079, "Hf40": 2.178, "Hf36": 2.188}, "bond_angles_degrees": [103.3, 105.2, 119.6]}, {"atom": "H227", "bonds_angstrom": {"Hf36": 1.819, "Hf3": 1.91}, "bond_angles_degrees": [142.2]}, {"atom": "Hf36", "bonds_angstrom": {"H227": 1.819, "O210": 1.937, "O177": 2.054, "O44": 2.149, "O207": 2.179, "H226": 2.188, "O162": 2.284}}, {"atom": "Hf25", "bonds_angstrom": {"O78": 1.975, "O64": 2.048, "H226": 2.079, "O177": 2.126, "O100": 2.135, "O220": 2.156, "O198": 2.36}}, {"atom": "Hf3", "bonds_angstrom": {"H227": 1.91, "O78": 1.983, "O79": 2.05, "O80": 2.068, "O120": 2.083, "O109": 2.194}}, {"atom": "Hf40", "bonds_angstrom": {"O46": 1.973, "O222": 2.066, "O50": 2.07, "O207": 2.133, "H226": 2.178, "O198": 2.189}}]}, "near_atoms_in_HSE06_angstrom": {"start": {"H227": [1.14, 0.37, 1.24], "Hf40": [0.65, 1.92, 0.18], "H226": [-0.44, 0.58, -1.28], "O162": [0.31, -1.78, 1.11], "O222": [2.1, 0.7, -0.69], "O207": [-1.2, 1.0, 1.62], "Hf24": [1.96, -1.16, 0.24], "Hf36": [-2.67, -0.49, 1.14], "O80": [1.45, -1.65, -1.75], "Hf3": [-0.01, -0.83, -2.89], "O210": [-2.32, -1.98, -0.02], "O177": [-3.01, 0.71, -0.54], "Si154": [-0.3, -1.83, 2.59], "O44": [-1.81, -1.32, 2.69], "O198": [-1.08, 3.01, -0.84], "O46": [1.43, 2.93, 1.69], "Hf25": [-2.1, 1.59, -2.19], "O50": [1.46, 3.09, -1.3], "O79": [-0.94, -2.63, -2.5], "O78": [-1.82, -0.08, -3.25], "O109": [1.56, 0.63, -3.51], "O197": [0.7, -0.98, 3.55], "Si136": [-1.77, 1.4, 3.11], "Hf20": [3.3, 0.84, -2.31], "O64": [-0.61, 2.41, -3.36], "Hf1": [-2.77, -3.16, -1.51], "O88": [-3.39, 0.94, 2.96], "O195": [4.3, -0.81, -1.58], "O179": [-4.8, -0.67, 0.96], "Hf14": [-0.11, 4.22, -2.36], "O120": [0.56, -1.44, -4.72], "O220": [-4.17, 1.12, -2.91], "O100": [-3.19, 3.48, -2.32], "O97": [-0.61, 0.75, -5.66], "O171": [0.92, -4.25, -4.02], "O56": [-2.75, 2.15, -5.3], "Hf2": [-0.83, -1.18, -6.26], "O105": [0.0, 0.81, -8.19]}, "top, those over 0.1 Å from the start": {"H227": [0.0, 0.0, 0.0], "Hf40": [0.49, 1.86, 0.09], "H226": [-0.36, 0.86, -1.72], "O162": [0.73, -1.71, 1.39], "O222": [2.18, 0.72, -0.45], "O207": [-1.15, 1.16, 1.69], "Hf24": [2.13, -1.28, 0.15], "Hf36": [-2.5, -0.43, 1.05], "O80": [1.56, -1.63, -1.82], "O210": [-2.18, -2.0, -0.03], "O177": [-2.92, 0.71, -0.64], "Si154": [-0.14, -1.75, 2.72], "O44": [-1.65, -1.24, 2.62], "O198": [-1.13, 3.0, -0.95], "O46": [1.38, 2.77, 1.67], "Hf25": [-2.1, 1.6, -2.38], "O50": [1.41, 3.03, -1.37], "O78": [-1.83, -0.11, -3.36], "O197": [0.71, -0.85, 3.75], "Hf20": [3.27, 0.84, -2.21], "O64": [-0.66, 2.51, -3.51], "O179": [-4.64, -0.69, 0.94], "O100": [-3.2, 3.54, -2.46]}, "end, those over 0.1 Å from the start": {"H227": [-0.44, -1.12, -0.99], "Hf40": [0.68, 2.17, 0.18], "H226": [-0.53, 0.88, -1.08], "O162": [0.49, -1.35, 1.12], "O222": [1.88, 0.57, -0.34], "O207": [-0.8, 1.29, 1.44], "Hf24": [2.27, -1.39, 0.06], "Hf36": [-1.48, -0.47, 0.35], "O80": [1.58, -1.78, -1.9], "O210": [-2.35, -2.17, 0.02], "O177": [-2.96, 0.62, -0.56], "Si154": [-0.16, -1.66, 2.59], "O44": [-1.49, -0.73, 2.49], "O198": [-0.85, 3.26, -0.95], "O46": [1.61, 2.99, 1.71], "O50": [1.94, 2.74, -1.37], "O79": [-0.99, -2.63, -2.62], "O78": [-1.76, 0.01, -3.19], "O109": [1.5, 0.66, -3.4], "O197": [0.89, -1.23, 3.7], "Si136": [-1.64, 1.16, 2.98], "Hf20": [3.18, 0.97, -2.07], "O64": [-0.68, 2.53, -3.41], "O88": [-3.29, 0.95, 2.93], "O195": [4.07, -0.81, -1.26], "O179": [-5.08, -0.62, 1.09], "Hf14": [-0.23, 4.43, -2.61], "O220": [-4.06, 1.26, -2.96], "O100": [-3.14, 3.55, -2.23], "O97": [-0.66, 0.83, -5.54], "O171": [0.85, -4.37, -4.0], "O56": [-2.79, 2.23, -5.37], "Hf2": [-0.81, -1.05, -6.36], "O105": [-0.31, 0.48, -7.95]}}, "run_times": ["r²SCAN relaxation in our DFT code (225 atoms): 109 s on 16 vCPUs (AMD EPYC).", "r²SCAN single point with a search for lower states in our DFT code, 4 runs (224 to 226 atoms): 203 to 542 s each on 16 vCPUs (AMD EPYC, AMD EPYC 9755, Intel Xeon).", "sketches of the reaction's routes from a model of springs: 4 s on 2 vCPUs (AMD EPYC).", "searches for saddles and their ends with a learned potential, and not DFT (226 atoms): 13 s on one shared H100.", "search of the reaction's routes with the learned potential PET-MAD (226 atoms): 985 s on 16 vCPUs (AMD EPYC).", "r²SCAN single point in our DFT code, 2 runs (226 atoms): 73 to 80 s each on 16 vCPUs (AMD EPYC, Intel Xeon 6975P-C).", "r²SCAN relaxation of a reaction's end in our DFT code, 6 runs (224 to 226 atoms): 271 to 943 s each on 16 vCPUs (AMD EPYC 9755, Intel Xeon, Intel Xeon 6975P-C).", "r²SCAN elastic band in our DFT code (226 atoms): 1,288 s on 16 vCPUs (AMD EPYC).", "HSE06 relaxation in our DFT code (225 atoms): 633 s on 16 vCPUs (AMD EPYC).", "HSE06 single point with a search for lower states in our DFT code (225 atoms): 48 s on one H200.", "HSE06 relaxation of a reaction's end in our DFT code, 3 runs (224 to 226 atoms): 1,233 to 1,678 s each on 16 vCPUs (AMD EPYC 9755, Intel Xeon).", "HSE06 elastic band in our DFT code (226 atoms): 2,549 s on 32 vCPUs (AMD EPYC).", "HSE06 single point with a search for lower states in our DFT code, 4 runs (224 to 226 atoms): 1,325 to 2,911 s each on 32 vCPUs (AMD EPYC, AMD EPYC 9755, Intel Xeon).", "HISS single point with a search for lower states in our DFT code, 4 runs (224 to 226 atoms): 1,160 to 2,239 s each on 32 vCPUs (AMD EPYC, Intel Xeon).", "HISS single point with a search for lower states in our DFT code (225 atoms): 75 s on one H200.", "RPBE single point with a search for lower states in our DFT code, 4 runs (224 to 226 atoms): 91 to 466 s each on 16 vCPUs (AMD EPYC, AMD EPYC 9755, Intel Xeon, Intel Xeon 6975P-C).", "r²SCAN+rVV10 single point with a search for lower states in our DFT code, 4 runs (224 to 226 atoms): 117 to 667 s each on 16 vCPUs (AMD EPYC, AMD EPYC 9R45, Intel Xeon, Intel Xeon 6975P-C).", "r²SCAN displacements of hydrogen in our DFT code, 2 runs (226 atoms): 625 to 1,198 s each on 16 vCPUs (Intel Xeon)."]}